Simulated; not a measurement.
{"formula": "KFeGe2O6", "space_group": "C2/c", "property": "altermagnetism and spin splitting", "method": {"name": "r²SCAN+U (U = 2.5 eV on Fe)", "program": "dft", "known_error": "Its classing of a given order agreed with a second analysis for all 137 antiferromagnets in our tests, so it is as sure as the calculated order and structure."}, "notes": ["The remaining notes are on the crystal's structure and ground state.", "In our tests on oxides, the gap in r²SCAN with a U missed measured ones by 0.5 eV on average, and was about as often too wide as too narrow.", "r²SCAN+U can choose the wrong magnetic order, or give one to a crystal that really has none."], "structure": {"cell": {"a": 10.125, "b": 9.255, "c": 5.563, "beta": 105.64}, "sites": [["K", "4e", 0, 0.194, 0.25], ["Fe", "4e", 0, 0.5995, 0.25], ["Ge", "8f", 0.2166, 0.092, 0.8058], ["O", "8f", 0.105, 0.4329, 0.1155], ["O", "8f", 0.1471, 0.0111, 0.0308], ["O", "8f", 0.1466, 0.2629, 0.7341]], "relaxed_in": "r²SCAN+U (U = 2.5 eV on Fe)", "starting_structure": "a calculated one from the Open Quantum Materials Database"}, "values": {"is_altermagnet": false, "largest_spin_moment_within_a_sphere_μB": 4.0}, "ground_state": {"method": "r²SCAN+U", "program": "dft", "energy_above_hull_meV_per_atom": 23, "magnetic_order": "antiferromagnetic"}, "notes_on_the_results": {"notes": ["In the calculated order, spins are opposed in all of the Fe–Fe pairs at 3.34 Å. The real crystal's pattern can be another.", "It isn't an altermagnet, since a translation takes one spin's atoms to the other's, which makes the two spins' bands the same at every k-point. None of the orders that were searched is one."]}}